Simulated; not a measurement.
{"formula": "V7W6", "space_group": "R-3m", "property": "optical response and colour of a metal", "method": {"name": "r²SCAN", "program": "dft", "known_error": "In our tests on 21 metals, its reflectance near 633 nm missed the measured one by 4 percentage points in the median, but by 19 to 28 in copper, TiN and AuAl₂, and in an earlier test by 38 in VN."}, "notes": ["The spectrum is that of independent particles, without local fields or spin–orbit coupling. The free electrons' damping isn't calculated, but taken as 0.1 eV. The transitions between bands are smeared by 0.1 eV, and their lifetimes, which would smooth peaks and dips, are left out.", "A reflectance is a flat surface's at normal incidence, and the colour is that of its mirror reflection in daylight. They and ε are means over polarisations. The film is free-standing and has that mean ε, and the sunlight is AM1.5G. The sphere is far smaller than the wavelength, and a value for a range is a mean over photon energy.", "The lowest plasmon is taken as the first energy at which ε₁ rises through zero with an ε₂ under 2, or under 5 if that zero is sharp. The strongest peak of energy loss can lie far higher. Over 8 eV ε₁ often grazes zero, so the plasmon can be many eV wide, and another zero could have counted. Its energy hasn't been tested against measurement."], "values": {"unscreened_plasma_energy_of_free_electrons_eV": 2.77, "least_unscreened_plasma_energy_over_polarisations_eV": 2.53, "polarisation_of_plasmon_and_onset": "across c", "lowest_plasmon_eV": 23.73, "interband_onset_eV": null, "reflectance_percent": {"450 nm": 58, "550 nm": 59, "633 nm": 58, "650 nm": 58}, "permittivity_at_633_nm": {"ε1": 7.9, "ε2": 32}, "interband_ε2": {"0.5 eV": 88, "0.75 eV": 50, "1 eV": 46, "1.25 eV": 37, "1.5 eV": 33, "2 eV": 32, "3 eV": 23, "5 eV": 24}, "colour_CIELAB": {"L*": 81, "a*": -1, "b*": 0, "C*": 1}, "sunlight_absorbed_by_an_opaque_piece_percent": 40, "daylight_through_a_10_nm_film_percent": 13, "width_of_hyperbolic_range_eV": 0.0, "absorption_of_a_small_sphere_in_water_um2_per_um3": {"400 to 700 nm": 9.0, "700 to 1350 nm": 3.6}, "mean_interband_ε2_from_800_to_2500_nm": 47}, "structure": {"cell": {"a": 4.926, "c": 26.896}, "sites": [["V", "3a", 0, 0, 0], ["V", "18h", 0.1647, 0.8353, 0.7419], ["W", "6c", 0, 0, 0.1676], ["W", "6c", 0, 0, 0.3514], ["W", "6c", 0, 0, 0.4537]], "relaxed_in": "r²SCAN", "starting_structure": "a calculated one from the Open Quantum Materials Database"}, "ground_state": {"method": "r²SCAN", "program": "dft", "energy_above_hull_meV_per_atom": 98, "magnetic_order": "none"}, "notes_on_the_results": {"notes": ["The free electrons' plasma energy is 2.77 eV (2.9 across c and 2.5 along c). The plasmon is given for light polarised across c, where the crystal conducts best. That polarisation's ε₁ first rises through zero at 0.75 eV, but with an ε₂ of 46 that is too damped to count as a plasmon. The lowest zero that is sharp, or has little loss, is the plasmon at 23.73 eV.", "Up to 8 eV, the mean ε₂ of the transitions between bands has a local peak of 25 at 4.9 eV. For light polarised across c, the ε₂ of the transitions between bands is already over 1 at 0.3 eV, the lowest energy that is looked at, so no onset is given. A clear window, in which it stays under 1 just above the plasmon, is looked for only where the plasmon lies under 5 eV.", "At 633 nm, depending on the polarisation, it reflects 57% across c and 59% along c, a contrast of 2 points.", "The absorption of a small sphere of it in water has no strong, clear peak between 0.5 and 5 eV, but rises to 22 μm² per μm³ by 5 eV. The sphere's plasmon needs ε₁ near −3.5 and a small ε₂.", "From 0.75 eV to 1.12 eV, ε₁ is negative for one polarisation and positive for another, and that is the widest of several such stretches. But to count as hyperbolic it has to be larger in size than ε₂ in both, and no such range is 0.05 eV wide. Within that stretch it comes nearest at 1.00 eV, where ε is 10 + 46i across c and −6.3 + 47i along c."]}, "run_times": {"this_property": ["r²SCAN single point with independent-particle optics (13 atoms, 392 k-points, 212 bands, k·p interpolation between the k-points): 4.7 min on 4 vCPUs (Intel Xeon)."]}}